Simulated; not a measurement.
{"fragment": "MoOCl4", "formula": "MoOCl4", "covered_by": "Cl*, 8 in the cell, or 7.2 a nm²", "face": "Mo(321)", "about": "Part of a network of reactions for the thermal atomic layer deposition of Mo on itself. The slab was cut from the crystal at rev-vdW-DF2's lattice (a = 3.149 Å), and is 8.2 Å thick, with its lowest 45% of atoms held. It has narrow (110) terraces, between close-packed steps. In rev-vdW-DF2's tests of this slab with Cl, CO and an adatom, a finer k-mesh than the energies' moved an energy of adsorption by up to 0.02 eV (0.9%), a wider cell (where the site was the same) by 0.010 eV (0.5%), and more held layers by 0.007 eV (0.4%), where the percentages are of those energies' mean size.", "method": "Plane-wave PAW DFT in our DFT code. rev-vdW-DF2 made the structures and vibrations, from starts that learned potentials proposed, and r²SCAN+rVV10, optB88-vdW and RPBE are single points on those structures. optB88-vdW is close kin to rev-vdW-DF2, so their agreement shows little. RPBE has no dispersion, so it binds large fragments too weakly, to the slab and to each other. A star marks what is adsorbed. Energies are electronic, with no zero-point energy unless they say so. PET-MAD ran with D3 dispersion. The slab is Mo66, with its lowest 30 atoms held, in a cell of 1.11 nm² by 25 Å, with a dipole correction. Its k-mesh is 2×2 shifted for structures and 3×3 for energies, which are extrapolated from a Gaussian smearing of 0.2 eV. Each energy had a search for lower electronic states. rev-vdW-DF2's also tested for a magnet, and the other methods have spin only where it found one. In a bond or a structure the slab's atoms are marked (s) and the layer's (l), and z is from the slab's highest atom under the layer alone. Atoms count as bonded within 1.22 times the sum of their covalent radii plus 0.1 Å, and hollows of different stacking aren't told apart. Wavenumbers are with the slab held still, so by the reduced mass the stretch of a bond to one of its atoms is too low, by up to about half where that atom is much the lighter. The layer is held still too, so the stretch of a heavy atom's bond to one of its light atoms can be several times too low. The layer's copies are spectators, and whatever the equation names is added to them. Every structure has that same count, which stay whole on the slab but are arranged anew, and its energy is taken against the layer alone, as its own search arranged it, which needn't be the lowest way. What is added can squeeze the spectators into the rest of a small cell, which can cost more than on a wide face at this coverage. Only a metal atom that is added, bare or in a complex, may bond to spectators, and not if one of its ligands is their like. Any other bond to one counts as another species, and so as another step. Whether such a layer would form, or last at a process's temperature, isn't tested here.", "the_layer_alone_in_rev-vdW-DF2": {"copies_by_their_bonds": {"Cl to 2 Mo": 5, "Cl to 3 Mo": 3}}, "known_errors": ["Against 9 binding energies of H, O and small molecules on Ru, Rh and Ir, derived from measurements, the mean absolute error was 0.33 eV (29% of the mean size) in rev-vdW-DF2, 0.49 (43%) in r²SCAN+rVV10, 0.33 (29%) in optB88-vdW and 0.29 (25%) in RPBE. In rev-vdW-DF2, all of them were too strong. RPBE's error is mostly that of NH₃ and two alkanes, which it binds too weakly or not at all. In rev-vdW-DF2, 7 differences between them of over 0.2 eV (0.61 on average) were 25% off, and 100% had the right sign. So rev-vdW-DF2 missed our pass mark (0.2 eV and 25%, with differences under 50% off and 85% right in sign). Trends between faces are barely tested. No measured case had a halogen, a precursor or a large ligand, or was on Mo or a compound.", "In all 26 whole reactions that were checked against tabulated enthalpies (of metal halides, carbonyls and RuO₄), all four methods put the way from the gaseous precursor to the film too far uphill, by a mean 1.6 to 1.9 eV a molecule (47% to 57% of the mean size). Their spread doesn't show this error, and how it's shared among the steps is unknown.", "That check is of clean faces. Among spectators only two values were checked, water's binding among O on Ru and CO's barrier to burning among O on Rh (with 0.44 of a layer, against the measured 0.5), and the mean absolute error was 0.18 eV (20% of the mean size) in rev-vdW-DF2, 0.33 (37%) in r²SCAN+rVV10, 0.18 (21%) in optB88-vdW and 0.27 (30%) in RPBE. These are too few for a pass.", "A lower arrangement may exist. A fragment that is no step's reactant has seldom had such a start.", "Of 161 random states and tops on covered faces, a search twice as long from another seed found one lower by over 0.1 eV for 29 (18%), by 1.12 eV at most, and only a higher one for 25. It found one for 1 of the 2 that had none.", "In 14 random cases with no spin in the narrower cells, VASP's r²SCAN+rVV10 gave the saddles' heights over their two ends within 0.008 eV of this program's on average (1.0% of their mean size), and 0.04 eV at worst."], "search": "The learned potential PET-MAD relaxed 56 starts, and then 32 changes to the lowest. The starts brought the free molecule down onto the layer or into a hole in it, or took its poses from the clean face, so a lower form may lie behind a barrier. Some were set aside, as it broke up (8 starts); it bonded to a spectator (1 start). Another learned potential relaxed the lowest again. DFT relaxed 5 of the proposed structures.", "reaction": "MoOCl4(g) → MoOCl4*", "its_energy_eV": {"covered": {"rev-vdW-DF2": -2.91, "r²SCAN+rVV10": -3.41, "optB88-vdW": -2.58, "RPBE": 0.5, "range": "3.91 eV, 166% of their mean size (0.83 eV without RPBE)", "signs": "differ, but only by RPBE's"}, "clean": {"rev-vdW-DF2": -6.87, "r²SCAN+rVV10": -7.59, "optB88-vdW": -6.79, "RPBE": -4.65}}, "rise_from_the_clean_face_eV": {"rev-vdW-DF2": 3.96, "r²SCAN+rVV10": 4.19, "optB88-vdW": 4.21, "RPBE": 5.15, "range": "1.19 eV, 27% of their mean size (0.25 eV without RPBE)", "signs": "agree"}, "in_rev-vdW-DF2": {"bonded": "Mo to 4 Mo; Cl to 2 Mo (×2); Cl to 3 Mo; O to 3 Mo", "bonded_on_the_clean_face": "Mo to 4 Mo; Cl to 2 Mo (×3); O to 3 Mo", "bonds_to_the_slab_Å": {"Mo1–Mo(s)": [2.55, 2.8, 2.93, 3.02], "Cl2–Mo(s)": [2.47, 2.7], "Cl3–Mo(s)": [2.44, 2.5, 2.94], "Cl5–Mo(s)": [2.5, 2.52], "O6–Mo(s)": [2.0, 2.2, 2.21]}, "own_bonds_Å": {"Mo1–Cl2": 2.55, "Mo1–Cl3": 2.34, "Mo1–Cl4": 2.42, "Mo1–Cl5": 2.39, "Mo1–O6": 1.97}, "bader_charge_e": -1.9, "bader_charges_e": {"Mo1": 1.25, "Cl2": -0.54, "Cl3": -0.5, "Cl4": -0.52, "Cl5": -0.47, "O6": -1.11}, "work_function_eV": {"the_layer_alone": 5.08, "with_it": 5.46}, "wavenumbers_cm-1": "58 96 112 142 156 160 196 216 235 248 259 274 287 291 340 373 392 636", "to_the_nearest_spectators_Å": ["Cl3–Cl(l) 2.82", "Cl3–Cl(l) 3.02", "Cl3–Cl(l) 3.15"], "structure_Å": "Mo1 0.00 0.00 1.00; Cl2 0.30 -2.35 1.94; Cl3 2.32 0.28 1.15; Cl4 0.35 0.91 3.22; Cl5 -2.13 -0.41 2.01; O6 -0.39 1.74 0.16; Mo(s) 0.56 -1.10 -1.66; Mo(s) -1.36 0.78 -1.58; Mo(s) 1.54 1.43 -0.85; Mo(s) -1.52 -1.80 0.03; Mo(s) 0.51 -3.71 -0.11; Mo(s) 3.55 -0.45 -0.90; Mo(s) 4.49 1.89 0.00; Mo(s) -3.52 0.06 -0.04; Mo(s) -0.40 3.41 -0.95; Cl(l) 5.01 0.15 1.99; Cl(l) 3.50 -2.44 0.62; Cl(l) 3.62 3.02 2.00"}, "doubts": ["Some of these results are doubtful; see the notes after them."], "notes_on_the_results": {"doubts": ["In rev-vdW-DF2 2 of 5 starts of MoOCl4* didn't stay as they were. The lowest of those became MoOCl3* + Cl*, 0.36 eV below the given state, which may be short-lived.", "On PET-MAD 9 of 56 starts of MoOCl4* broke up, so it may split where it reaches the slab, as most of those starts put it in a ready hole in the layer. Its state is only the lowest that stayed whole.", "On PET-MAD 50 of 64 starts of MoOCl4* on the clean face broke up, so it may split as it lands. Its state is only the lowest that stayed whole."]}, "run_times": ["a search for a fragment's layers with the learned potential PET-MAD (84 atoms): 1,745 s on 16 vCPUs (AMD EPYC).", "anneals by molecular dynamics, and relaxations with a learned potential, and not DFT (74 atoms): 164 s on one shared H100.", "relaxations with a learned potential, and not DFT, 2 runs (74 to 80 atoms): 1 s each on one shared H100.", "rev-vdW-DF2 relaxation of a slab in our DFT code, 10 runs (74 to 80 atoms): 88 to 480 s each on 16 vCPUs (AMD EPYC, Intel Xeon).", "rev-vdW-DF2 single point on a slab in our DFT code, with a search for lower electronic states, 7 runs (74 to 80 atoms): 23 to 776 s each on 16 vCPUs (AMD EPYC, Intel Xeon).", "a search for a fragment's poses with the learned potential PET-MAD (72 atoms): 441 s on 16 vCPUs (AMD EPYC).", "a search for a fragment's poses among spectators with the learned potential PET-MAD (80 atoms): 718 s on 16 vCPUs (AMD EPYC).", "r²SCAN+rVV10 single point on a slab in our DFT code, with a search for lower electronic states, 3 runs (74 to 80 atoms): 201 to 556 s each on 16 vCPUs (AMD EPYC, Intel Xeon).", "optB88-vdW single point on a slab in our DFT code, with a search for lower electronic states, 4 runs (74 to 80 atoms): 78 to 2,033 s each on 16 vCPUs (AMD EPYC, Intel Xeon).", "RPBE single point on a slab in our DFT code, with a search for lower electronic states, 4 runs (74 to 80 atoms): 38 to 688 s each on 16 vCPUs (AMD EPYC).", "rev-vdW-DF2 force constants of an adsorbate by finite differences in our DFT code (80 atoms): 689 s on 16 vCPUs (Intel Xeon).", "rev-vdW-DF2 relaxation with a molecule's height held in our DFT code, with the learned potential PET-MAD choosing the steps (80 atoms): 236 s on 16 vCPUs (AMD EPYC).", "a single point in our DFT code, with no result as it passed its time limit: 10,804 s on 16 vCPUs (Intel Xeon).", "r²SCAN+rVV10 single point on a slab in our DFT code, with a search for lower electronic states (80 atoms): 2,819 s on 32 vCPUs (AMD EPYC)."]}